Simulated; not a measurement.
{"formula": "C38H32As2", "space_group": "C2", "property": "electric field gradients and quadrupole couplings", "method": {"name": "r²SCAN+rVV10", "program": "dft", "known_error": "In our tests on 74 crystals, 83 quadrupole couplings of various elements lay typically 10% from the measured ones, and within 25% four times in five, though small ones can be far off."}, "notes": ["The gradients are for atoms at rest. Vzz is the tensor's principal value of largest size. A coupling is the size of eQVzz/h, for the isotope's tabulated quadrupole moment Q (Stone, IAEA, INDC(NDS)-0833, 2021). A site's number counts its element's sites in the structure's order.", "Our tests had no ²H. Where water or a CH₃, NH₃ or NH₄ group turns, a measured coupling is an average, and can be far smaller.", "The remaining notes are on the crystal's structure and ground state.", "In a crystal of molecules, the gap in r²SCAN+rVV10 was typically 35 to 45% narrower than by G₀W₀ in our tests."], "values": {"sites": {"C1": {"Vzz_1e21_V_per_m2": 3.06, "asymmetry": 0.04}, "C2": {"Vzz_1e21_V_per_m2": 2.46, "asymmetry": 0.59}, "C3": {"Vzz_1e21_V_per_m2": 3.06, "asymmetry": 0.13}, "C4": {"Vzz_1e21_V_per_m2": 2.51, "asymmetry": 0.33}, "C5": {"Vzz_1e21_V_per_m2": 2.19, "asymmetry": 0.64}, "C6": {"Vzz_1e21_V_per_m2": 2.72, "asymmetry": 0.09}, "C7": {"Vzz_1e21_V_per_m2": 2.6, "asymmetry": 0.5}, "C8": {"Vzz_1e21_V_per_m2": 2.86, "asymmetry": 0.18}, "C9": {"Vzz_1e21_V_per_m2": 3.02, "asymmetry": 0.05}, "C10": {"Vzz_1e21_V_per_m2": 3.11, "asymmetry": 0.1}, "C11": {"Vzz_1e21_V_per_m2": 3.0, "asymmetry": 0.04}, "C12": {"Vzz_1e21_V_per_m2": 2.92, "asymmetry": 0.19}, "C13": {"Vzz_1e21_V_per_m2": 2.85, "asymmetry": 0.04}, "C14": {"Vzz_1e21_V_per_m2": 2.88, "asymmetry": 0.19}, "C15": {"Vzz_1e21_V_per_m2": 3.04, "asymmetry": 0.3}, "C16": {"Vzz_1e21_V_per_m2": 3.09, "asymmetry": 0.11}, "C17": {"Vzz_1e21_V_per_m2": 2.45, "asymmetry": 0.35}, "C18": {"Vzz_1e21_V_per_m2": 2.96, "asymmetry": 0.18}, "C19": {"Vzz_1e21_V_per_m2": 0.64, "asymmetry": 0.48}, "H1": {"Vzz_1e21_V_per_m2": 2.87, "asymmetry": 0.06, "isotope": "2H", "quadrupole_coupling_size_MHz": 0.198, "highest_NQR_line_MHz": 0.151}, "H2": {"Vzz_1e21_V_per_m2": 2.83, "asymmetry": 0.06, "isotope": "2H", "quadrupole_coupling_size_MHz": 0.195, "highest_NQR_line_MHz": 0.149}, "H3": {"Vzz_1e21_V_per_m2": 2.82, "asymmetry": 0.08, "isotope": "2H", "quadrupole_coupling_size_MHz": 0.195, "highest_NQR_line_MHz": 0.15}, "H4": {"Vzz_1e21_V_per_m2": 2.84, "asymmetry": 0.06, "isotope": "2H", "quadrupole_coupling_size_MHz": 0.196, "highest_NQR_line_MHz": 0.15}, "H5": {"Vzz_1e21_V_per_m2": 2.85, "asymmetry": 0.07, "isotope": "2H", "quadrupole_coupling_size_MHz": 0.197, "highest_NQR_line_MHz": 0.151}, "H6": {"Vzz_1e21_V_per_m2": 2.8, "asymmetry": 0.07, "isotope": "2H", "quadrupole_coupling_size_MHz": 0.193, "highest_NQR_line_MHz": 0.148}, "H7": {"Vzz_1e21_V_per_m2": 2.92, "asymmetry": 0.06, "isotope": "2H", "quadrupole_coupling_size_MHz": 0.202, "highest_NQR_line_MHz": 0.154}, "H8": {"Vzz_1e21_V_per_m2": 2.87, "asymmetry": 0.06, "isotope": "2H", "quadrupole_coupling_size_MHz": 0.198, "highest_NQR_line_MHz": 0.152}, "H9": {"Vzz_1e21_V_per_m2": 2.75, "asymmetry": 0.03, "isotope": "2H", "quadrupole_coupling_size_MHz": 0.19, "highest_NQR_line_MHz": 0.144}, "H10": {"Vzz_1e21_V_per_m2": 2.87, "asymmetry": 0.07, "isotope": "2H", "quadrupole_coupling_size_MHz": 0.198, "highest_NQR_line_MHz": 0.152}, "H11": {"Vzz_1e21_V_per_m2": 2.87, "asymmetry": 0.06, "isotope": "2H", "quadrupole_coupling_size_MHz": 0.198, "highest_NQR_line_MHz": 0.152}, "H12": {"Vzz_1e21_V_per_m2": 2.79, "asymmetry": 0.03, "isotope": "2H", "quadrupole_coupling_size_MHz": 0.193, "highest_NQR_line_MHz": 0.146}, "H13": {"Vzz_1e21_V_per_m2": 2.93, "asymmetry": 0.05, "isotope": "2H", "quadrupole_coupling_size_MHz": 0.202, "highest_NQR_line_MHz": 0.154}, "H14": {"Vzz_1e21_V_per_m2": 2.88, "asymmetry": 0.06, "isotope": "2H", "quadrupole_coupling_size_MHz": 0.199, "highest_NQR_line_MHz": 0.152}, "H15": {"Vzz_1e21_V_per_m2": 2.89, "asymmetry": 0.07, "isotope": "2H", "quadrupole_coupling_size_MHz": 0.2, "highest_NQR_line_MHz": 0.153}, "H16": {"Vzz_1e21_V_per_m2": 2.83, "asymmetry": 0.03, "isotope": "2H", "quadrupole_coupling_size_MHz": 0.196, "highest_NQR_line_MHz": 0.148}, "As": {"Vzz_1e21_V_per_m2": -25.4, "asymmetry": 0.03, "Vzz_axis": "at 61° to its shortest bond (to C)", "isotope": "75As", "quadrupole_coupling_size_MHz": 191, "highest_NQR_line_MHz": 95.5}}}, "structure": {"cell": {"a": 19.639, "b": 6.426, "c": 12.534, "beta": 110.82}, "sites": [["C", "4c", 0.0085, 0, 0.2085], ["C", "4c", 0.0376, 0.1852, 0.2641], ["C", "4c", 0.0495, 0.8751, 0.1635], ["C", "4c", 0.0402, 0.0348, 0.5301], ["C", "4c", 0.0743, 0.1689, 0.6223], ["C", "4c", 0.0822, 0.8956, 0.4948], ["C", "4c", 0.0877, 0.4812, 0.8027], ["C", "4c", 0.1079, 0.244, 0.2739], ["C", "4c", 0.097, 0.4219, 0.914], ["C", "4c", 0.1198, 0.9346, 0.1739], ["C", "4c", 0.1327, 0.6351, 0.7849], ["C", "4c", 0.1491, 0.1189, 0.2293], ["C", "4c", 0.1499, 0.1631, 0.6733], ["C", "4c", 0.1513, 0.5141, 0.0058], ["C", "4c", 0.1579, 0.889, 0.5456], ["C", "4c", 0.1875, 0.7244, 0.8766], ["C", "4c", 0.1911, 0.0259, 0.6351], ["C", "4c", 0.1972, 0.6635, 0.9874], ["C", "4c", 0.2, 0.7358, 0.5034], ["H", "4c", 0.0266, 0.7312, 0.1203], ["H", "4c", 0.046, 0.9518, 0.799], ["H", "4c", 0.055, 0.7902, 0.4249], ["H", "4c", 0.0624, 0.3038, 0.9301], ["H", "4c", 0.1307, 0.3876, 0.3181], ["H", "4c", 0.1248, 0.6867, 0.6988], ["H", "4c", 0.1515, 0.838, 0.1383], ["H", "4c", 0.1574, 0.4667, 0.0919], ["H", "4c", 0.1894, 0.5764, 0.5243], ["H", "4c", 0.1773, 0.2667, 0.7438], ["H", "4c", 0.2042, 0.1635, 0.2384], ["H", "4c", 0.1834, 0.7458, 0.4106], ["H", "4c", 0.2218, 0.8438, 0.8615], ["H", "4c", 0.2403, 0.734, 0.0584], ["H", "4c", 0.2501, 0.0257, 0.6761], ["H", "4c", 0.2585, 0.7619, 0.5401], ["As", "4c", 0.0131, 0.3706, 0.6653]], "relaxed_in": "r²SCAN+rVV10", "starting_structure": "a measured one from the Crystallography Open Database"}, "ground_state": {"method": "r²SCAN+rVV10", "program": "dft", "energy_above_hull_meV_per_atom": 178, "magnetic_order": "none"}, "notes_on_the_results": {"notes": ["Among the atoms of As, Vzz lies along 2 different directions.", "By Löwdin's projections, As's p orbital along the axis of Vzz holds 1.33 electrons, and the two across it 0.79 each on average. These counts move charge from anions to cations, so they compare only between sites with like neighbours, and to about 0.03 electron. In our tests such counts followed large changes of a gradient, but not always those of about 10%.", "The remaining notes are on the crystal's structure and ground state.", "Its volume ends 6% smaller and its cell's b ends 6% shorter than in the measured structure from which it began. The calculation leaves out thermal and zero-point expansion."]}, "run_times": {"this_property": ["r²SCAN+rVV10 single point with electric field gradients (72 atoms, 60 k-points): 48 s on 16 vCPUs (AMD EPYC).", "r²SCAN+rVV10 single point (72 atoms, 60 k-points): 51 s on 16 vCPUs (AMD EPYC).", "Together these used 26 vCPU-minutes."]}}